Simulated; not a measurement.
{"formula": "YPdPtZn", "space_group": "R3m", "property": "plasma frequency and Fermi velocity", "method": {"name": "r²SCAN", "program": "The DFT code and BoltzTraP2 26.3.1", "known_error": "In our tests on 28 metals, its plasma frequencies missed the measured ones by 13% in the median and were mostly too high, most of all in the magnets Fe and FeSn, at 1.7 and 2.6 times the measured."}, "notes": ["BoltzTraP2 interpolated the bands from 786 irreducible k-points. The sums over the Fermi surface are at 300 K, without spin–orbit coupling. The plasma frequency is Drude's, unscreened. All electrons are taken to have one mean free path λ, which isn't calculated. Correlations that make electrons heavier are left out."], "structure": {"cell": {"a": 4.373, "c": 13.528}, "sites": [["Y", "3a", 0, 0, 0], ["Pd", "3a", 0, 0, 0.2146], ["Pt", "3a", 0, 0, 0.7834], ["Zn", "3a", 0, 0, 0.4935]], "relaxed_in": "r²SCAN", "starting_structure": "a calculated one from the Alexandria database"}, "values": {"plasma_frequency_eV": 5.02, "rms_fermi_velocity_1e5_m_per_s": 6.6, "resistivity_times_mean_free_path_1e-16_ohm_m2": 13.9, "lowest_plasma_frequency_eV": 3.7, "highest_plasma_frequency_eV": 5.57, "resistivity_times_mean_free_path_along_best_axis_1e-16_ohm_m2": 11.6, "resistivity_times_mean_free_path_along_worst_axis_1e-16_ohm_m2": 22.6}, "ground_state": {"method": "r²SCAN", "program": "dft", "energy_above_hull_meV_per_atom": 81, "magnetic_order": "none"}, "notes_on_the_results": {"notes": ["The plasma frequency is 5.57 eV in the ab plane and 3.70 along c, with a root mean square of 5.02. On their own k-mesh, these sums have 0.41 states per eV and atom at the Fermi level.", "The resistivity times λ is 11.6 × 10⁻¹⁶ Ω m² in the ab plane and 22.6 along c, with a harmonic mean of 13.9."]}, "run_times": {"this_property": ["r²SCAN single point with band energies, 4 runs (4 atoms, 675 k-points): from 23 s (bands at 280 k-points) to 30 s (bands at 320 k-points) on 4 vCPUs (Intel Xeon), summing to 1.7 min.", "r²SCAN single point with band energies (4 atoms, 675 k-points, bands at 786 k-points): 20 s on 16 vCPUs (Intel Xeon).", "BoltzTraP2, band interpolation and Boltzmann transport, 3 runs (4 atoms, 3 bands): from 7 s (146 irreducible k-points) to 8 s (280 irreducible k-points) on 4 vCPUs (AMD EPYC), summing to 22 s.", "Together these used 14 vCPU-minutes."]}}